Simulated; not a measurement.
{"formula": "Cs3Ca2I2Cl5", "space_group": "I4/mmm", "property": "relaxed structure and formation energy", "method": {"name": "r²SCAN+rVV10", "program": "dft", "known_error": "On compounds with a large volume per atom in our tests, it missed measured formation enthalpies by 0.06 eV per atom and volumes by 1.7% on average. Its competing phases and elements may have used any of our builds. Put on one zero, their energies agreed within 0.13 meV per atom in nine of ten, but about one magnetic run in fifty ended in another state."}, "notes": ["A learned potential took the relaxation's first steps, and DFT finished it. No distortion of lower symmetry was looked for, except any that an order of spins or orbitals brings, so the crystal may be unstable against one.", "The values with spin–orbit coupling rest on a further run, with no atom moved. All the others leave it out.", "The hull is built from a list of measured and predicted phases of these elements, in the same method. Most of those were relaxed by a learned potential and then loosely by DFT, which in a few left the potential's cell as it was.", "A label such as Cs1 counts that element's sites, in the structure's order.", "The formation energy is relative to bcc Cs, fcc Ca, solid I₂ and Cl₂ molecules.", "Our list of phases has no other structure of this formula, so none was compared.", "The gap of a halide in r²SCAN+rVV10 is typically 25 to 35% too narrow, by our tests.", "With spin–orbit coupling a gap in r²SCAN+rVV10 is usually too narrow, so it needn't be nearer the real one than the gap without."], "structure": {"cell": {"a": 5.405, "c": 29.457}, "sites": [["Cs", "2a", 0, 0, 0], ["Cs", "4e", 0, 0, 0.1733], ["Ca", "4e", 0, 0, 0.4087], ["I", "4e", 0, 0, 0.3031], ["Cl", "2b", 0, 0, 0.5], ["Cl", "8g", 0, 0.5, 0.0887]], "relaxed_in": "r²SCAN+rVV10", "before_relaxation": {"source": "a calculated one from the Alexandria database", "space_group": "I4/mmm", "cell": {"a": 5.506, "c": 30.334}, "sites": [["Cs", "2a", 0, 0, 0], ["Cs", "4e", 0, 0, 0.175], ["Ca", "4e", 0, 0, 0.4099], ["I", "4e", 0, 0, 0.3057], ["Cl", "2b", 0, 0, 0.5], ["Cl", "8g", 0, 0.5, 0.0889]]}}, "values": {"formation_energy_eV_per_atom": -2.439, "energy_above_hull_meV_per_atom": 0, "cohesive_energy_eV_per_atom": 3.79, "band_gap_eV": 4.96, "gap_is_direct": true, "least_direct_gap_eV": 4.96, "density_g_per_cm3": 3.51, "volume_Å3_per_atom": 35.86, "magnetic_order": "none", "formation_energy_with_spin_orbit_eV_per_atom": -2.434, "band_gap_with_spin_orbit_eV": 4.65, "least_direct_gap_with_spin_orbit_eV": 4.65, "dimensions_of_bonding": 3, "is_polar": false, "nearest_neighbours_Å": {"Ca–Cl": 2.69, "Ca–I": 3.11, "Cs–Cl": 3.68}, "neighbours": {"Cs1": "12 Cl (8 at 3.76 and 4 at 3.82 Å) [CsCl₁₂ cuboctahedron]", "Cs2": "4 Cl at 3.68 Å and 5 I (1 at 3.83 and 4 at 3.88 Å)", "Ca": "5 Cl (1 at 2.69 and 4 at 2.70 Å) and 1 I at 3.11 Å [CaCl₅I octahedron]", "I": "1 Ca at 3.11 Å and 5 Cs (1 at 3.83 and 4 at 3.88 Å)", "Cl1": "2 Ca at 2.69 Å (180° apart) and 4 Cs at 3.82 Å", "Cl2": "2 Ca at 2.70 Å (177° apart) and 4 Cs (2 at 3.68 and 2 at 3.76 Å)"}, "lowest_mixture_of_other_formulas": [{"formula": "Cs2CaI2Cl2", "space_group": "I4/mmm", "share_of_atoms": 0.583, "formation_energy_eV_per_atom": -2.257, "structure_is_from": "Alexandria"}, {"formula": "CsCaCl3", "space_group": "Pm-3m", "share_of_atoms": 0.417, "formation_energy_eV_per_atom": -2.691, "structure_is_from": "the Materials Project"}], "energy_above_that_mixture_meV_per_atom": -1}, "notes_on_the_results": {"notes": ["Through its 1 I and 5 Cl, Ca shares corners with 5 Ca (Ca–Cl–Ca 177 to 180°). That count leaves out Cs.", "The relaxed crystal is itself among the listed phases, one from Alexandria.", "No moments survive from a start with parallel spins.", "The band gap is direct, at Γ."]}, "run_times": {"relaxation_and_ground_state": ["The learned potential PET-MAD, first guess at the structure, which DFT may not use (12 atoms): 10 s on 4 vCPUs (Intel Xeon).", "r²SCAN+rVV10 single point, 2 runs (12 atoms, 25 k-points): 7 s (spin-polarised) and 9 s on 4 vCPUs.", "r²SCAN+rVV10 relaxation, 2 runs (12 atoms): 10 s (100 k-points, 2 steps) and 26 s (25 k-points, 6 steps) on 4 vCPUs.", "r²SCAN+rVV10 single point with band energies, 2 runs (12 atoms, 25 k-points): 9 s (bands at 3 k-points) and 14 s (bands at 29 k-points) on 4 vCPUs.", "r²SCAN+rVV10+SOC single point with band energies, 2 runs (12 atoms, 25 k-points): 9 s (with a search for the band edges over many further k-points) and 28 s (bands at 7 k-points) on 16 vCPUs (AMD EPYC).", "Together these used 16 vCPU-minutes."]}}